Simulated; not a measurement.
{"formula": "RbYbFeSe3", "space_group": "Cmcm", "property": "electric field gradients and quadrupole couplings", "method": {"name": "r²SCAN+rVV10", "program": "dft", "known_error": "In our tests on 74 crystals, none a known magnet or with a U, 83 quadrupole couplings lay typically 10% from the measured ones, but small ones can be far off, and in four salts with nearly degenerate d orbitals Fe's Mössbauer splittings were mostly 1.6 to 3 times too large."}, "notes": ["The gradients are for atoms at rest. Vzz is the tensor's principal value of largest size. A coupling is the size of eQVzz/h, for the isotope's tabulated quadrupole moment Q (Stone, IAEA, INDC(NDS)-0833, 2021). A site's number counts its element's sites in the structure's order.", "Spin–orbit coupling is left out, which can move the gradients at and beside Yb. In our tests it moved some heavy elements' by next to nothing, and Bi's in Bi₂Se₃ by over half.", "The gradients are those of the magnetic state, whose order, uneven filling of the orbitals or slight distortion can give a site a gradient or an asymmetry that the structure's symmetry forbids. Where it makes a site's atoms differ, the largest is given. An NQR line leaves out the hyperfine field of that order, which would split it.", "The remaining notes are on the crystal's structure and ground state.", "r²SCAN binds trivalent Yb too weakly, by about 0.6 eV for each Yb atom beyond its usual error, and divalent YbCl₂ by 0.4, in our tests against measurement. It also puts Yb's filled 4f levels too high, which narrows the gap of a compound of divalent Yb or closes it.", "The ground state's band edges weren't searched for again with spin–orbit coupling, so its gap with that may be too wide. The ground state's two gaps alone don't show whether spin–orbit coupling has inverted the bands.", "r²SCAN's large moments can open a gap in a chalcogenide or pnictide of Fe, Co or Ni that is really a metal, as FeSe is, though a real gap may also be over twice as wide.", "r²SCAN+rVV10 can choose the wrong magnetic order, or give one to a crystal that really has none."], "caution": "The crystal's structure or ground state is in some doubt; see the notes after the results.", "values": {"sites": {"Rb": {"Vzz_1e21_V_per_m2": 1.75, "asymmetry": 0.72, "Vzz_axis": "along a", "isotope": "87Rb", "quadrupole_coupling_size_MHz": 5.65, "highest_NQR_line_MHz": 3.06}, "Yb": {"Vzz_1e21_V_per_m2": null}, "Fe": {"Vzz_1e21_V_per_m2": -6.79, "asymmetry": 0.44}, "Se1": {"Vzz_1e21_V_per_m2": 9.2, "asymmetry": 0.6}, "Se2": {"Vzz_1e21_V_per_m2": 7.22, "asymmetry": 0.16}}}, "structure": {"cell": {"a": 4.076, "b": 15.084, "c": 10.823}, "sites": [["Rb", "4c", 0, 0.26, 0.25], ["Yb", "4a", 0, 0, 0], ["Fe", "4c", 0, 0.5389, 0.25], ["Se", "4c", 0, 0.9446, 0.25], ["Se", "8f", 0, 0.3753, 0.5665]], "relaxed_in": "r²SCAN+rVV10", "starting_structure": "a calculated one from the Open Quantum Materials Database"}, "ground_state": {"method": "r²SCAN+rVV10", "program": "dft", "energy_above_hull_meV_per_atom": 27, "magnetic_order": "antiferromagnetic"}, "notes_on_the_results": {"notes": ["In 10²¹ V/m², Vzz comes out as +9.13 (asymmetry 0.77) at Yb. That isn't given as a value, since the f shell may be partly filled, and this calculation can't be relied on for which of its orbitals are filled.", "The remaining notes are on the crystal's structure and ground state.", "In its magnetic order, a distortion shifts atoms by up to 0.02 Å, which is averaged out in the structure that is given."]}, "run_times": {"this_property": ["r²SCAN+rVV10 single point with electric field gradients (24 atoms, 60 k-points, spin-polarised): 8.4 min on 16 vCPUs (Intel Xeon)."]}}